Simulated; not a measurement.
{"formula": "La4Sb2AsP", "space_group": "P2/m", "property": "electric field gradients and quadrupole couplings", "method": {"name": "r²SCAN+rVV10", "program": "dft", "known_error": "In our tests on 74 crystals, 83 quadrupole couplings of various elements lay typically 10% from the measured ones, and within 25% four times in five, though small ones can be far off."}, "notes": ["The gradients are for atoms at rest. Vzz is the tensor's principal value of largest size. A coupling is the size of eQVzz/h, for the isotope's tabulated quadrupole moment Q (Stone, IAEA, INDC(NDS)-0833, 2021). A site's number counts its element's sites in the structure's order.", "Spin–orbit coupling is left out, which can move the gradients at and beside Sb. In our tests it moved some heavy elements' by next to nothing, and Bi's in Bi₂Se₃ by over half."], "caution": "Some of these results are doubtful; see the notes after them.", "values": {"sites": {"La1": {"Vzz_1e21_V_per_m2": 0.44, "asymmetry": 0.01, "isotope": "139La", "quadrupole_coupling_size_MHz": 2.22, "highest_NQR_line_MHz": 0.475}, "La2": {"Vzz_1e21_V_per_m2": 0.52, "asymmetry": 0.04, "isotope": "139La", "quadrupole_coupling_size_MHz": 2.59, "highest_NQR_line_MHz": 0.555}, "Sb1": {"Vzz_1e21_V_per_m2": -0.23, "asymmetry": 0.5, "isotope": "121Sb", "quadrupole_coupling_size_MHz": 3.03, "highest_NQR_line_MHz": 0.871}, "Sb2": {"Vzz_1e21_V_per_m2": 0.15, "asymmetry": 0.91, "isotope": "121Sb", "quadrupole_coupling_size_MHz": 1.99, "highest_NQR_line_MHz": 0.534}, "As": {"Vzz_1e21_V_per_m2": -0.58, "asymmetry": 0.36, "Vzz_axis": "at 50° to its shortest bond (to La)", "isotope": "75As", "quadrupole_coupling_size_MHz": 4.36, "highest_NQR_line_MHz": 2.23}, "P": {"Vzz_1e21_V_per_m2": -0.28, "asymmetry": 0.3}}}, "structure": {"cell": {"a": 7.717, "b": 4.454, "c": 7.777, "beta": 109.31}, "sites": [["La", "2m", 0.247, 0, 0.7335], ["La", "2n", 0.2585, 0.5, 0.2682], ["Sb", "1a", 0, 0, 0], ["Sb", "1e", 0.5, 0.5, 0], ["As", "1f", 0, 0.5, 0.5], ["P", "1g", 0.5, 0, 0.5]], "relaxed_in": "r²SCAN+rVV10", "starting_structure": "a calculated one from the Alexandria database"}, "ground_state": {"method": "r²SCAN+rVV10", "program": "dft", "energy_above_hull_meV_per_atom": 24, "magnetic_order": "none"}, "notes_on_the_results": {"notes": ["By Löwdin's projections, As's p orbital along the axis of Vzz holds 1.34 electrons, and the two across it 1.33 each on average. These counts move charge from anions to cations, so they compare only between sites with like neighbours, and to about 0.03 electron. In our tests an imbalance of under 0.2 electron followed the gradient poorly.", "At La1, La2, Sb1, Sb2 and P, a coarser mesh of k-points may change the gradient by up to a quarter, or by 0.04 × 10²¹ V/m² where it is small.", "Where the asymmetry is near 1, Vzz's sign and axis say little."]}, "run_times": {"this_property": ["r²SCAN+rVV10 single point with electric field gradients, 2 runs (8 atoms): 21 s (686 k-points) and 39 s (1,458 k-points) on 16 vCPUs (AMD EPYC).", "r²SCAN+rVV10 single point (8 atoms, 336 k-points): 17 s on 16 vCPUs (AMD EPYC).", "Together these used 21 vCPU-minutes."]}}